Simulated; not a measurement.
{"formula": "Li7Sr2CuN4", "space_group": "Imm2", "property": "band gap", "method": {"name": "HSE06, without phonons or spin–orbit coupling, but for the values that name the coupling", "program": "dft", "known_error": "In our tests on 80 compounds of Cu or Ag, HSE06 missed the measured gap by 0.35 eV on average, and was usually too narrow."}, "notes": ["Coordinates of k are in the reciprocal axes of the conventional cell."], "structure": {"cell": {"a": 3.706, "b": 3.812, "c": 27.11}, "sites": [["Li", "2a", 0, 0, 0], ["Li", "2a", 0, 0, 0.1463], ["Li", "2a", 0, 0, 0.4693], ["Li", "2a", 0, 0, 0.6741], ["Li", "2b", 0, 0.5, 0.3953], ["Li", "2b", 0, 0.5, 0.7171], ["Li", "2b", 0, 0.5, 0.9259], ["Sr", "2a", 0, 0, 0.5724], ["Sr", "2b", 0, 0.5, 0.8227], ["Cu", "2b", 0, 0.5, 0.2503], ["N", "2a", 0, 0, 0.3908], ["N", "2a", 0, 0, 0.7528], ["N", "2b", 0, 0.5, 0.0034], ["N", "2b", 0, 0.5, 0.6398]], "relaxed_in": "r²SCAN", "starting_structure": "a calculated one from the Materials Project"}, "values": {"band_gap_eV": 1.4, "gap_type": "indirect", "valence_top_at": "zone-boundary point k = (0.5, 0, 0.5)", "conduction_bottom_at": "zone-boundary point k = (0.5, 0.5, 0)", "least_direct_gap_eV": 1.56, "least_direct_gap_at": "zone-boundary point k = (0.5, 0.5, 0)", "band_gap_with_spin_orbit_eV": 1.39}, "ground_state": {"method": "r²SCAN", "program": "dft", "energy_above_hull_meV_per_atom": 8, "band_gap_eV": 0.61, "magnetic_order": "none"}, "notes_on_the_results": {"notes": ["The gap with spin–orbit coupling is HSE06's, less the 0.01 eV that the coupling takes from the gap in r²SCAN on this structure."]}, "run_times": {"this_property": ["HSE06 single point with band energies (14 atoms, 81 k-points, bands at 4 k-points): 23 s on 16 vCPUs (AMD EPYC).", "r²SCAN+SOC single point with band energies (14 atoms, 96 k-points, with a search for the band edges over many further k-points): 20 s on 16 vCPUs (AMD EPYC).", "Together these used 11 vCPU-minutes.", "Of these, the runs added for a study of the band edges with spin–orbit coupling (methods run: r²SCAN+SOC) used 5.3 vCPU-minutes.", "A calculation may also rest on runs that weren't added for it."]}}